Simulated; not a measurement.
{"formula": "La3NpO6Cl3", "space_group": "P6_3/m", "property": "altermagnetism and spin splitting", "method": {"name": "r²SCAN+U (U = 1 eV on Np)", "program": "dft", "known_error": "Its classing of a given order agreed with a second analysis for all 137 antiferromagnets in our tests, so it is as sure as the calculated order and structure."}, "notes": ["These values belong to the calculated collinear order, which may well not be the real one, and another order would have others.", "The values leave out spin–orbit coupling.", "The remaining notes are on the crystal's structure and ground state.", "The moments on neptunium are the spins alone, without the orbital moment, which opposes the spin and is usually as large or larger. The real moments on neptunium, and their order, may be quite different, or they may vanish.", "r²SCAN+U can choose the wrong magnetic order, or give one to a crystal that really has none."], "caution": "The crystal's structure or ground state is in some doubt; see the notes after the results.", "structure": {"cell": {"a": 9.547, "c": 5.605}, "sites": [["La", "6h", 0.4036, 0.0899, 0.25], ["Np", "2c", "1/3", "2/3", 0.25], ["O", "12i", 0.1546, 0.5196, 0.0087], ["Cl", "6h", 0.0544, 0.8089, 0.25]], "relaxed_in": "r²SCAN+U (U = 1 eV on Np)", "starting_structure": "a guess, made by putting other elements into another crystal's structure, and relaxing or resizing it with learned potentials"}, "values": {"is_altermagnet": false, "largest_spin_moment_within_a_sphere_μB": 1.04}, "ground_state": {"method": "r²SCAN+U", "program": "dft", "energy_above_hull_meV_per_atom": 0, "magnetic_order": "antiferromagnetic", "kind_of_order_is_decided_in_this_method": false}, "notes_on_the_results": {"notes": ["In the calculated order, spins are parallel out to 5.60 Å, and opposed in all of the Np–Np pairs at 6.18 Å. The real crystal's pattern can be another.", "It isn't an altermagnet, since an inversion takes one spin's atoms to the other's, which makes the two spins' bands the same at every k-point. None of the orders that were searched is one.", "The remaining notes are on the crystal's structure and ground state.", "The magnetic order is undecided, since the lowest states are too close to rank with confidence."]}}